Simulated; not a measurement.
{"formula": "Pb2MnAlO2(BO3)2", "space_group": "P2_1/c", "property": "effective masses", "method": {"name": "r²SCAN+U without spin–orbit coupling or phonons, as the bare bands' conductivity masses, averaged over each edge's carriers at 300 K", "program": "The DFT code and BoltzTraP2 26.3.1", "known_error": "We have no test on magnets, whose masses depend strongly on the functional and the U."}, "notes": ["A carrier's mass is the harmonic mean over directions.", "The distance to the next band is the least at one k-point, among the states within 0.1 eV of the edge.", "A density-of-states mass is that of one band with both spins which would hold as many carriers.", "Spin–orbit coupling on its heavy atoms can change the masses markedly.", "The moments are held in their order, which a real crystal may have lost at 300 K. Another order, even of nearly the same energy, can halve or double a heavy mass.", "These masses can depend strongly on the U, and with the same U two codes differed by a quarter in one of our tests. Real carriers in such a crystal may hop as small polarons, which are left out.", "Coordinates of k are in the reciprocal axes of the conventional cell.", "The remaining notes are on the crystal's structure and ground state.", "In our tests on oxides, the gap in r²SCAN with a U missed measured ones by 0.5 eV on average, and was about as often too wide as too narrow.", "r²SCAN+U can choose the wrong magnetic order, or give one to a crystal that really has none."], "caution": "Some of these results are doubtful; see the notes after them.", "structure": {"cell": {"a": 5.922, "b": 6.993, "c": 9.924, "beta": 124.27}, "sites": [["Pb", "4e", 0.094, 0.0668, 0.3593], ["Mn", "2a", 0, 0, 0], ["Al", "2b", 0.5, 0, 0], ["B", "4e", 0.5025, 0.7195, 0.2377], ["O", "4e", 0.1484, 0.098, 0.8897], ["O", "4e", 0.2242, 0.1694, 0.1868], ["O", "4e", 0.3685, 0.6653, 0.3092], ["O", "4e", 0.3753, 0.6825, 0.5941]], "relaxed_in": "r²SCAN+U (U = 1.7 eV on Mn)", "starting_structure": "a calculated one from the Materials Project"}, "values": {"electron_mass_mₑ": 1.6, "electron_masses_by_direction_mₑ": {"at 5° from c": 0.98, "along b": 1.7, "at 5° from the normal to the bc plane": 4.2}, "electron_density_of_states_mass_mₑ": 1.5, "effective_density_of_conduction_states_at_300_K_per_cm3": 4.4e+19, "conduction_bottom_at": "zone-boundary point k = (0.5, 0, 0)", "distance_to_the_next_conduction_band_of_its_spin_eV": 0.5, "distance_to_the_conduction_bottom_of_the_other_spin_eV": 0.91, "hole_mass_mₑ": 1.9, "hole_masses_by_direction_mₑ": {"at 10° from the normal to the bc plane": 0.87, "along b": 2.9, "at 10° from c": 11}, "hole_density_of_states_mass_mₑ": 1.9, "effective_density_of_valence_states_at_300_K_per_cm3": 6.5e+19, "valence_top_at": "Γ", "distance_to_the_next_valence_band_of_its_spin_eV": 0.45, "distance_to_the_valence_top_of_the_other_spin_eV": 0.97}, "ground_state": {"method": "r²SCAN+U", "program": "dft", "energy_above_hull_meV_per_atom": 0, "magnetic_order": "ferromagnetic"}, "notes_on_the_results": {"notes": ["The gap of these bands, 1.57 eV, is well under HSE06's, 3.02, but HSE06 can overstate the gaps of such compounds, so either may be the nearer."]}, "run_times": {"this_property": ["r²SCAN+U single point with band energies, 7 runs (28 atoms, 128 k-points, spin-polarised): from 25 s (bands at 1 k-point) to 1.8 min (bands at 320 k-points) on 16 vCPUs (Intel Xeon), summing to 8.2 min.", "BoltzTraP2, band interpolation and Boltzmann transport (28 atoms, 4 bands, 634 irreducible k-points): 17 s on 4 vCPUs (AMD EPYC).", "Together these used 2.2 vCPU-hours."]}}